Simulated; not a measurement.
{"formula": "ZrWGe", "space_group": "Pnma", "property": "relaxed structure and formation energy", "method": {"name": "r²SCAN", "program": "dft", "known_error": "On alloys and other crystals with few anions or none in our tests, it missed measured formation enthalpies by 0.05 eV per atom and volumes by 1.5% on average. Its competing phases and elements may have used any of our builds. Put on one zero, their energies agreed within 0.13 meV per atom in nine of ten, but about one magnetic run in fifty ended in another state."}, "notes": ["A learned potential took the relaxation's first steps, and DFT finished it. No distortion of lower symmetry was looked for, except any that an order of spins or orbitals brings, so the crystal may be unstable against one.", "The values with spin–orbit coupling rest on a further run, with no atom moved. All the others leave it out.", "The hull is built from a list of measured and predicted phases of these elements, in the same method. Most of those were relaxed by a learned potential and then loosely by DFT, which in a few left the potential's cell as it was.", "In our tests the cohesive energies of 22 transition metals missed by 0.4 eV per atom on average, and a compound carries its elements' errors in proportion.", "The states at the Fermi level are averaged over about 0.1 eV.", "The formation energy is relative to ω-Zr (lower in r²SCAN than its usual form), bcc W and diamond Ge.", "Our list of phases has no other structure of this formula, so none was compared."], "values": {"formation_energy_eV_per_atom": -0.531, "energy_above_hull_meV_per_atom": 52, "cohesive_energy_eV_per_atom": 6.38, "band_gap_eV": 0.0, "states_at_fermi_level_per_eV_per_atom": 0.38, "unenhanced_sommerfeld_coefficient_mJ_per_K2_per_mol_of_atoms": 0.89, "density_g_per_cm3": 11.03, "volume_Å3_per_atom": 17.46, "magnetic_order": "none", "formation_energy_with_spin_orbit_eV_per_atom": -0.524, "band_gap_with_spin_orbit_eV": 0.0, "states_at_fermi_level_with_spin_orbit_per_eV_per_atom": 0.37, "dimensions_of_bonding": 3, "is_polar": false, "nearest_neighbours_Å": {"W–Ge": 2.59, "Zr–Ge": 2.76}, "neighbours": {"Zr": "5 Ge (2 at 2.76, 2 at 2.79 and 1 at 2.94 Å), 6 W at 3.05 to 3.49 Å and 4 Zr (2 at 3.37 and 2 at 3.59 Å)", "W": "4 Ge (2 at 2.59, 1 at 2.65 and 1 at 2.73 Å), 2 W at 2.70 Å and 6 Zr at 3.05 to 3.49 Å", "Ge": "4 W (2 at 2.59, 1 at 2.65 and 1 at 2.73 Å) and 5 Zr (2 at 2.76, 2 at 2.79 and 1 at 2.94 Å)"}, "shortest_distances_of_other_pairs_Å": {"Ge–Ge": 3.59}, "lowest_mixture_of_other_formulas": [{"formula": "ZrGe", "space_group": "Pnma", "share_of_atoms": 0.667, "formation_energy_eV_per_atom": -0.875, "structure_is_from": "the Materials Project"}, {"formula": "W", "share_of_atoms": 0.333}], "energy_above_that_mixture_meV_per_atom": 52}, "structure": {"cell": {"a": 7.013, "b": 3.588, "c": 8.325}, "sites": [["Zr", "4c", 0.0464, 0.25, 0.1669], ["W", "4c", 0.1269, 0.25, 0.5579], ["Ge", "4c", 0.2505, 0.25, 0.8587]], "relaxed_in": "r²SCAN", "before_relaxation": {"source": "a calculated one from the Alexandria database", "space_group": "Pnma", "cell": {"a": 7.074, "b": 3.594, "c": 8.369}, "sites": [["Zr", "4c", 0.0464, 0.25, 0.1665], ["W", "4c", 0.1259, 0.25, 0.558], ["Ge", "4c", 0.2497, 0.25, 0.8583]]}}, "notes_on_the_results": {"notes": ["The relaxed crystal is itself among the listed phases, one built by analogy with a form of ZrMoGe.", "No lower state came from starting with parallel spins."]}, "run_times": {"relaxation_and_ground_state": ["The learned potential PET-MAD, first guess at the structure, which DFT may not use (12 atoms): 11 s on 4 vCPUs (AMD EPYC).", "r²SCAN single point, 5 runs (12 atoms): from 12 s (168 k-points, light settings) to 21 s (400 k-points) on 4 vCPUs (AMD EPYC), summing to 85 s.", "r²SCAN relaxation (12 atoms, 192 k-points, 8 steps): 14 s on 16 vCPUs (AMD EPYC).", "r²SCAN single point with band energies (12 atoms, 216 k-points, bands at 210 k-points): 12 s on 16 vCPUs (AMD EPYC).", "r²SCAN single point with density of states (12 atoms, 108 k-points, 864-point k-mesh for the density of states): 9 s on 16 vCPUs (AMD EPYC).", "r²SCAN+SOC single point with density of states (12 atoms, 108 k-points, 864-point k-mesh for the density of states): 50 s on 16 vCPUs (AMD EPYC).", "Together these used 29 vCPU-minutes."]}}